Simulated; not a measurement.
{"material": "amorphous Al₅₁Hf₄₉ oxide", "family": "amorphous high-κ oxides", "design": {"base": "Al", "second": "Hf", "second_percent": 49, "third": null, "third_percent": 0, "fourth": null, "fourth_percent": 0, "nitrogen": 0}, "nominal_atomic_percent": {"Al": 18.58, "Hf": 17.85, "O": 63.57}, "method": "One cell of this glass, which learned potentials quenched from the melt and DFT then relaxed. One cell's values scatter about the glass's. Springs kept the hot anions from pairing. So fast a quench leaves more disorder than a real glass has, and the composition may really crystallise or unmix. VASP then calculated the cells in r²SCAN+rVV10 at one k-point, without spin. A learned potential proposes how the ions follow a strain or a field, and directions in which it slides are pinned. That can leave one cell's modulus a fifth too high. The moduli are Voigt's averages, an upper bound. Neighbours are counted within 1.32 times the cation's usual distance to its three nearest anions, and their means are over the cations. The mean bond length averages each kind of bond's median. The formation energy is from the elements' crystals and molecules, with no correction. The electrons' responses are plain r²SCAN's. The spectrum is of independent electrons on a finer mesh, with the empty bands raised by HSE06's shift. Tauc's line is fitted where α is 30,000 to 200,000 per cm, and no gap is given where it ends well below the cells' lowest transitions. The index is at 633 nm, from ε∞ in a finite field, with that spectrum's dispersion.", "check_against_measurements": {"summary": "Against measurements on dense films and bulk glasses of oxides and oxynitrides, this method's mean error, and its root-mean-square error in a change, were: density 1% low and 5% (45 cases); Young's modulus 18% low and 21% (29 cases); index 1% high and 3% (34 cases); dielectric constant κ 3% low and 37% (76 cases); Tauc gap 13% low and 23% (31 cases, and 1 with no value). Over amorphous materials of all sorts, they were 1% high and 2% for 50 bond lengths, and 1% high and 13% for 53 coordination numbers. No formation energy or thermal conductivity was compared.", "properties": {"density": {"bar": "met", "least_change_taken_as_resolved": "12%"}, "Young's modulus": {"bar": "missed, with an error in a change of 21% (23% among films), against a bar of 11% and 64% for predicting no change", "least_change_taken_as_resolved": "26%"}, "refractive index": {"bar": "missed, with an error in a change of 4.1% among films, against a bar of 3.5% and 19% for predicting no change", "least_change_taken_as_resolved": "7%"}, "dielectric constant κ": {"bar": "missed, with an error in a change of 37% (45% among films), against a bar of 15% and 90% for predicting no change", "least_change_taken_as_resolved": "57%"}, "Tauc gap": {"bar": "missed, with an error in a change of 23%, against a bar of 9% and 39% for predicting no change", "least_change_taken_as_resolved": "26%"}, "mean bond length": {"bar": "missed, with an error in a change of 2.7% among films, against a bar of 2% and 22% for predicting no change", "least_change_taken_as_resolved": "4%"}, "mean coordination number": {"bar": "missed, with an error in a change of 13% (15% among films), against a bar of 10% and 69% for predicting no change", "least_change_taken_as_resolved": "17%"}}}, "atoms_in_the_cell": {"Al": 18, "Hf": 17, "O": 61}, "density_g_per_cm3": 6.75, "youngs_modulus_gpa": 168.041, "mean_coordination": 5.6, "mean_bond_length_angstrom": 1.999, "formation_energy_ev_per_atom": -3.477, "static_dielectric_constant": 13.879, "refractive_index": 1.905, "tauc_gap_ev": 5.65, "bulk_modulus_gpa": 124.741, "shear_modulus_gpa": 65.873, "electronic_dielectric_constant": 3.546, "hse06_gap_between_levels_at_gamma_ev": 5.32, "failures": [], "structure_from_the_learned_potential": {"cubic_cell_side_angstrom": 10.369, "positions_angstrom": {"Al": [[9.09, 7.95, 8.901], [2.007, 7.374, 4.252], [3.611, 7.414, 10.035], [10.065, 8.797, 4.953], [0.983, 5.39, 10.08], [4.696, 7.422, 5.221], [3.796, 5.934, 2.617], [1.219, 2.622, 8.487], [8.246, 9.808, 0.334], [8.84, 6.549, 1.028], [8.831, 2.184, 0.669], [6.136, 9.911, 4.957], [7.35, 8.172, 3.028], [3.148, 9.505, 5.961], [0.341, 1.122, 2.094], [7.276, 5.069, 3.319], [9.861, 10.182, 7.792], [4.942, 3.544, 3.69]], "Hf": [[3.215, 0.009, 9.625], [8.651, 4.602, 8.724], [5.834, 5.379, 0.25], [2.377, 4.555, 5.393], [0.806, 4.414, 2.53], [7.712, 7.304, 6.038], [1.166, 6.894, 7.506], [3.861, 1.737, 6.607], [6.088, 9.213, 8.023], [5.961, 0.701, 1.871], [9.555, 4.834, 5.304], [0.543, 1.618, 5.617], [6.049, 2.293, 9.288], [3.255, 2.697, 1.107], [2.721, 9.256, 2.45], [8.175, 2.233, 3.875], [4.958, 5.086, 7.477]], "O": [[4.706, 0.383, 5.445], [6.667, 3.565, 4.219], [2.115, 6.59, 9.368], [7.892, 5.406, 0.091], [9.98, 1.142, 3.691], [9.927, 10.186, 6.022], [7.547, 6.593, 2.226], [0.141, 1.422, 7.817], [4.621, 8.846, 9.401], [4.129, 3.413, 5.297], [8.425, 9.777, 8.806], [5.495, 5.055, 2.702], [6.513, 4.346, 8.727], [7.589, 2.303, 1.906], [2.546, 8.881, 0.401], [2.014, 2.837, 6.851], [0.718, 5.119, 6.606], [4.539, 1.233, 0.176], [8.907, 8.117, 0.291], [0.032, 5.8, 1.227], [4.829, 6.254, 9.087], [9.76, 7.409, 6.174], [3.599, 6.16, 4.502], [6.918, 0.675, 0.025], [2.072, 0.882, 1.942], [9.035, 4.24, 3.25], [5.676, 0.84, 7.935], [9.915, 6.309, 8.962], [5.811, 6.255, 6.098], [4.438, 6.624, 1.063], [9.097, 2.851, 5.636], [3.092, 5.612, 7.028], [0.947, 5.824, 4.181], [0.943, 8.781, 3.709], [6.033, 8.189, 4.25], [4.572, 9.746, 2.207], [8.534, 8.49, 4.228], [0.982, 3.341, 4.417], [4.958, 3.629, 0.302], [3.019, 4.242, 2.936], [8.199, 2.709, 9.491], [7.466, 7.556, 8.14], [3.018, 0.081, 7.656], [2.504, 7.17, 2.499], [0.291, 3.971, 9.124], [9.569, 0.528, 0.841], [2.037, 4.327, 0.744], [4.656, 2.207, 2.59], [0.291, 8.69, 8.328], [7.997, 5.968, 4.607], [2.238, 0.641, 5.366], [4.613, 8.503, 6.68], [4.558, 3.088, 7.944], [7.127, 9.344, 6.291], [10.351, 2.786, 1.503], [1.918, 8.048, 6.081], [7.271, 9.403, 1.811], [6.855, 0.697, 3.863], [8.352, 5.228, 6.91], [3.46, 8.634, 4.366], [2.25, 1.903, 9.729]]}}, "structure_relaxed_by_dft": {"cubic_cell_side_angstrom": 10.342, "positions_angstrom": {"Al": [[9.072, 7.926, 8.868], [1.998, 7.349, 4.24], [3.606, 7.407, 10.008], [10.035, 8.768, 4.946], [0.981, 5.389, 10.059], [4.676, 7.397, 5.219], [3.785, 5.913, 2.602], [1.22, 2.624, 8.467], [8.226, 9.781, 0.328], [8.816, 6.534, 1.03], [8.832, 2.191, 0.655], [6.116, 9.875, 4.951], [7.323, 8.147, 3.02], [3.148, 9.485, 5.95], [0.348, 1.107, 2.085], [7.256, 5.039, 3.296], [9.831, 10.162, 7.766], [4.918, 3.527, 3.683]], "Hf": [[3.193, 0.017, 9.611], [8.625, 4.588, 8.692], [5.831, 5.381, 0.265], [2.366, 4.537, 5.388], [0.808, 4.411, 2.524], [7.674, 7.27, 6.024], [1.169, 6.862, 7.477], [3.863, 1.735, 6.595], [6.112, 9.218, 8.033], [5.941, 0.685, 1.852], [9.521, 4.825, 5.279], [0.539, 1.618, 5.602], [6.025, 2.3, 9.264], [3.257, 2.7, 1.111], [2.709, 9.218, 2.446], [8.151, 2.211, 3.859], [4.928, 5.07, 7.473]], "O": [[4.694, 0.391, 5.422], [6.646, 3.543, 4.2], [2.114, 6.579, 9.344], [7.892, 5.372, 0.099], [9.957, 1.134, 3.678], [9.894, 10.162, 6.003], [7.502, 6.573, 2.206], [0.145, 1.425, 7.794], [4.612, 8.839, 9.376], [4.136, 3.421, 5.308], [8.395, 9.744, 8.768], [5.478, 5.032, 2.682], [6.494, 4.354, 8.707], [7.574, 2.288, 1.88], [2.533, 8.844, 0.395], [2.012, 2.837, 6.837], [0.702, 5.082, 6.597], [4.533, 1.237, 0.177], [8.886, 8.095, 0.284], [0.031, 5.796, 1.231], [4.804, 6.241, 9.076], [9.733, 7.372, 6.156], [3.588, 6.138, 4.487], [6.883, 0.646, 10.333], [2.079, 0.865, 1.922], [9.006, 4.222, 3.228], [5.661, 0.869, 7.888], [9.893, 6.287, 8.932], [5.786, 6.226, 6.084], [4.439, 6.634, 1.071], [9.062, 2.833, 5.618], [3.071, 5.631, 7.008], [0.945, 5.811, 4.18], [0.936, 8.765, 3.697], [6.017, 8.158, 4.244], [4.565, 9.692, 2.191], [8.51, 8.459, 4.214], [0.971, 3.339, 4.403], [4.935, 3.641, 0.303], [3.026, 4.209, 2.942], [8.178, 2.695, 9.456], [7.442, 7.521, 8.14], [3.011, 0.076, 7.645], [2.479, 7.129, 2.484], [0.291, 3.961, 9.122], [9.55, 0.53, 0.827], [2.046, 4.348, 0.755], [4.646, 2.186, 2.59], [0.293, 8.671, 8.296], [7.961, 5.95, 4.578], [2.238, 0.647, 5.353], [4.616, 8.494, 6.663], [4.514, 3.093, 7.962], [7.111, 9.316, 6.283], [0.004, 2.776, 1.505], [1.904, 8.034, 6.052], [7.257, 9.371, 1.798], [6.84, 0.677, 3.849], [8.313, 5.223, 6.88], [3.457, 8.604, 4.352], [2.249, 1.915, 9.708]]}}, "run_times": ["melt and quench on the learned potential PET-MAD-S 1.6 (with VASP's single points, to correct its pressure), 4 runs (96 to 99 atoms): 5,983 to 6,423 s each on 4 vCPUs (AMD EPYC).", "r²SCAN+rVV10 relaxation in VASP, 6 runs (96 to 99 atoms): 186 to 414 s each on 16 vCPUs (AMD EPYC, Intel Xeon).", "r²SCAN response to a field in VASP, 4 runs (96 to 99 atoms): 713 to 1,411 s each on 16 vCPUs (AMD EPYC, Intel Xeon).", "r²SCAN+rVV10 force constants in VASP, 4 runs (96 to 99 atoms): 509 to 709 s each on 16 vCPUs (AMD EPYC, Intel Xeon).", "r²SCAN+rVV10 elastic constants in VASP, 6 runs (96 to 99 atoms): 682 to 1,381 s each on 16 vCPUs (AMD EPYC, Intel Xeon).", "HSE06 levels in VASP, 4 runs (96 to 99 atoms): 112 to 274 s each on 16 vCPUs (AMD EPYC, Intel Xeon).", "r²SCAN optical spectrum in VASP, 4 runs (96 to 99 atoms): 355 to 711 s each on 16 vCPUs (AMD EPYC, Intel Xeon).", "melt and quench on the learned potential PET-MAD-S 1.6, 2 runs (96 atoms): 3,528 to 3,591 s each on 4 vCPUs (Intel Xeon)."]}